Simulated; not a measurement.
{"formula": "Ti3O3N2", "space_group": "Cm", "property": "orbital make-up of the electronic states", "method": {"name": "r²SCAN, with Löwdin's projections of the states", "program": "our DFT code", "known_error": "In our tests on 61 crystals, our DFT code and VASP agreed within 0.05 eV on a centre and 1 point on a share nine times in ten, but another choice of orbitals often changes a share by 10 to 60% of itself, and typically moves a centre by 0.1 eV, or by 0.3 for an early metal's d and 0.7 for a metal's p."}, "notes": ["Our DFT code projects the states on free atoms' orbitals, made orthogonal by Löwdin's method, and our own script averages over energy, so counts and shares are approximate.", "A shell's centre is the mean energy of the middle 80% of its filled states, over all its element's atoms, and its marks are the means around their 10% and 90% points. Its count includes its share of the bonds, so a formally empty shell has one too.", "What a shell has below the lowest energy that is counted, as in the 2s bands of N, O and F, is left out, so its count can be short.", "Energies are from the valence-band top, and states are counted down to −12 eV. A shell may have gaps between its marks, so its centre is a mean and needn't be a level. Weight in a distant band can pull a mark far out, and the centre too.", "The shares of the highest filled and the lowest empty state are means over any states that are degenerate with them. Those within 0.3 eV can differ, since a flatter band nearby can outweigh that state.", "The rest of the states lies in shells that aren't named, such as most elements' outer s, or in no orbital, as between the atoms. Most metals' empty p shells aren't projected on, so their neighbours' counts and shares take in part of that weight.", "The remaining notes are on the crystal's structure and ground state.", "The gap in r²SCAN is typically 20 to 30% too narrow, by our tests."], "caution": "The crystal's structure or ground state is in some doubt; see the notes after the results.", "values": {"filled_shells": {"Ti 3d": {"electrons_per_atom": 2.0, "centre_eV": -3.34, "lower_mark_eV": -5.1, "upper_mark_eV": -1.1}, "O 2p": {"electrons_per_atom": 4.9, "centre_eV": -3.61, "lower_mark_eV": -5.2, "upper_mark_eV": -1.5}, "N 2p": {"electrons_per_atom": 4.1, "centre_eV": -1.99, "lower_mark_eV": -4.3, "upper_mark_eV": -0.4}}, "shares_within_0.3_eV_of_the_valence_band_top_percent": {"N 2p": 69, "O 2p": 18, "Ti 3d": 10, "the rest": 3}, "shares_within_0.3_eV_of_the_conduction_band_bottom_percent": {"Ti 3d": 94, "O 2p": 3, "N 2p": 2, "the rest": 1}, "shares_of_the_highest_filled_state_percent": {"N 2p": 68, "O 2p": 22, "Ti 3d": 7, "the rest": 3}, "shares_of_the_lowest_empty_state_percent": {"Ti 3d": 99, "N 2p": 1}}, "structure": {"cell": {"a": 9.812, "b": 3.777, "c": 9.899, "beta": 90.57}, "sites": [["Ti", "2a", 0, 0, 0], ["Ti", "2a", 0.0079, 0, 0.3932], ["Ti", "2a", 0.0652, 0, 0.6951], ["Ti", "2a", 0.675, 0, 0.1936], ["Ti", "2a", 0.7204, 0, 0.4966], ["Ti", "2a", 0.73, 0, 0.8882], ["O", "2a", 0.1121, 0, 0.1842], ["O", "2a", 0.5503, 0, 0.0184], ["O", "2a", 0.6155, 0, 0.6898], ["O", "2a", 0.8186, 0, 0.3256], ["O", "2a", 0.909, 0, 0.8215], ["O", "2a", 0.9099, 0, 0.559], ["N", "2a", 0.1694, 0, 0.8663], ["N", "2a", 0.1708, 0, 0.5209], ["N", "2a", 0.5591, 0, 0.3649], ["N", "2a", 0.8192, 0, 0.0599]], "relaxed_in": "r²SCAN", "starting_structure": "a calculated one from the Alexandria database"}, "ground_state": {"method": "r²SCAN", "program": "our DFT code", "energy_above_hull_meV_per_atom": 36, "magnetic_order": "none"}, "notes_on_the_results": {"notes": ["The remaining notes are on the crystal's structure and ground state.", "Another structure of this formula, one from the Materials Project in space group Cm too but with its atoms arranged differently, lies 26 meV per atom below the crystal."]}, "run_times": {"this_property": ["Our DFT code, r²SCAN single point with density of states (16 atoms, 147 k-points, 1,536-point k-mesh for the density of states): 73 s on 16 vCPUs (AMD EPYC)."]}}